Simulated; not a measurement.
{"formula": "Mg6AuSn", "space_group": "P4/mmm", "property": "relaxed structure and formation energy", "method": {"name": "r²SCAN", "program": "dft", "known_error": "On alloys and other crystals with few anions or none in our tests, it missed measured formation enthalpies by 0.05 eV per atom and volumes by 1.5% on average. Its competing phases and elements may have used any of our builds. Put on one zero, their energies agreed within 0.13 meV per atom in nine of ten, but about one magnetic run in fifty ended in another state."}, "notes": ["A learned potential took the relaxation's first steps, and DFT finished it. No distortion of lower symmetry was looked for, except any that an order of spins or orbitals brings, so the crystal may be unstable against one.", "The values with spin–orbit coupling rest on a further run, with no atom moved. All the others leave it out.", "The hull is built from a list of measured and predicted phases of these elements, in the same method. Most of those were relaxed by a learned potential and then loosely by DFT, which in a few left the potential's cell as it was.", "In our tests the cohesive energies of 22 transition metals missed by 0.4 eV per atom on average, and a compound carries its elements' errors in proportion.", "The states at the Fermi level are averaged over about 0.1 eV.", "A label such as Mg1 counts that element's sites, in the structure's order.", "The formation energy is relative to hcp Mg, fcc Au and grey Sn.", "Our list of phases has no other structure of this formula, so none was compared.", "r²SCAN puts grey tin, the reference for Sn, about 0.1 eV per atom too far below white tin, the metal (against the real difference in Mehl et al., arXiv:2010.07168). So a metal's formation energy can be about 0.1 eV too high for each Sn atom, as our fit to measured intermetallics also finds, with a wide scatter. That changes its energy above the hull only where elemental Sn is a competing phase."], "structure": {"cell": {"a": 4.333, "c": 8.724}, "sites": [["Mg", "1a", 0, 0, 0], ["Mg", "1b", 0, 0, 0.5], ["Mg", "4i", 0, 0.5, 0.2354], ["Au", "1c", 0.5, 0.5, 0], ["Sn", "1d", 0.5, 0.5, 0.5]], "relaxed_in": "r²SCAN", "before_relaxation": {"source": "a calculated one from the Alexandria database", "space_group": "P4/mmm", "cell": {"a": 4.407, "c": 8.672}, "sites": [["Mg", "1a", 0, 0, 0], ["Mg", "1b", 0, 0, 0.5], ["Mg", "4i", 0, 0.5, 0.2341], ["Au", "1c", 0.5, 0.5, 0], ["Sn", "1d", 0.5, 0.5, 0.5]]}}, "values": {"formation_energy_eV_per_atom": -0.233, "energy_above_hull_meV_per_atom": 82, "cohesive_energy_eV_per_atom": 2.35, "band_gap_eV": 0.0, "states_at_fermi_level_per_eV_per_atom": 0.32, "unenhanced_sommerfeld_coefficient_mJ_per_K2_per_mol_of_atoms": 0.76, "density_g_per_cm3": 4.68, "volume_Å3_per_atom": 20.47, "magnetic_order": "none", "formation_energy_with_spin_orbit_eV_per_atom": -0.238, "band_gap_with_spin_orbit_eV": 0.0, "states_at_fermi_level_with_spin_orbit_per_eV_per_atom": 0.32, "dimensions_of_bonding": 3, "is_polar": false, "nearest_neighbours_Å": {"Mg–Au": 2.98, "Mg–Mg": 2.98, "Mg–Sn": 3.06}, "neighbours": {"Mg1": "8 Mg at 2.98 Å and 4 Au at 3.06 Å [cuboctahedron]", "Mg2": "4 Sn at 3.06 Å and 8 Mg at 3.17 Å", "Mg3": "8 Mg (2 at 2.98, 4 at 3.06 and 2 at 3.17 Å), 2 Au at 2.98 Å and 2 Sn at 3.17 Å [cuboctahedron]", "Au": "12 Mg (8 at 2.98 and 4 at 3.06 Å) [cuboctahedron]", "Sn": "12 Mg (4 at 3.06 and 8 at 3.17 Å) [cuboctahedron]"}, "lowest_mixture_of_other_formulas": [{"formula": "Mg3Au", "space_group": "P6_3cm", "share_of_atoms": 0.5, "formation_energy_eV_per_atom": -0.434, "structure_is_from": "the Materials Project"}, {"formula": "Mg2Sn", "space_group": "Fm-3m", "share_of_atoms": 0.375, "formation_energy_eV_per_atom": -0.26, "structure_is_from": "the Materials Project"}, {"formula": "Mg", "share_of_atoms": 0.125}], "energy_above_that_mixture_meV_per_atom": 82}, "notes_on_the_results": {"notes": ["No moments survive from a start with parallel spins."]}, "run_times": {"relaxation_and_ground_state": ["The learned potential PET-MAD, first guess at the structure, which DFT may not use (8 atoms): 12 s on 4 vCPUs (AMD EPYC).", "r²SCAN single point, 4 runs (8 atoms): from 6 s (192 k-points, light settings) to 13 s (512 k-points) on 4 vCPUs, summing to 39 s.", "r²SCAN relaxation (8 atoms, 216 k-points, 4 steps): 11 s on 4 vCPUs (AMD EPYC).", "r²SCAN relaxation (8 atoms, 512 k-points, 4 steps): 9 s on 16 vCPUs (AMD EPYC).", "r²SCAN single point with band energies (8 atoms, 294 k-points, bands at 144 k-points): 15 s on 4 vCPUs (AMD EPYC).", "r²SCAN single point with density of states (8 atoms, 128 k-points, 1,024-point k-mesh for the density of states): 15 s on 4 vCPUs (AMD EPYC).", "r²SCAN+SOC single point with density of states (8 atoms, 128 k-points, 1,024-point k-mesh for the density of states): 12 s on 16 vCPUs (AMD EPYC).", "Together these used 12 vCPU-minutes."]}}